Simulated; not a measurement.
{"material": "amorphous SiO₂/largely crystalline HfO₂ with an oxide layer of 50% Al and 50% Be, at 3.6×10¹⁴ cations/cm²", "family": "thinner and thicker dipole layers between amorphous silica and largely crystalline hafnia", "design": {"dopant": "Be", "codopant": "Al", "share": 50, "cations": 4}, "added_cations_1e14_per_cm2": {"Al": 1.81, "Be": 1.81}, "method": "Learned potentials made this structure. NEP89 quenched the two films, and PET-MAD relaxed them, and then, with every mass set to 25 u, melted the middle of the stack at 5000 K, held it at 3200 K for 4.5 ps, cooled it to 1400 K in 9 ps and then to 100 K, and relaxed it. r²SCAN at 500 eV (PAW, Γ point, dipole correction) then relaxed it for up to 12 steps, towards 0.12 eV/Å. Atoms tagged 0 stayed where the potentials put them, and those tagged 2 moved as one body. The undoped stacks' and crystalline oxides' values were calculated beforehand in the DFT code, with the same PAW files. A threshold shift is the vacuum step of a blank, which is the same stack with a layer of HfO₂, less this stack's. The blank's layer has as many cations as this one. What HSE06 adds to the blank is taken from a blank with eight. No cell was tested for whether bonds still join the silica to the hafnia.", "check_against_measurements": "At this dose the method failed its check. With La, Al and Y, mean shifts from the blank were 0.165 V off, where predicting no shift gives 0.166, though the three came out in the measured order. From the stack with no layer, which wasn't the check's zero, they were 0.05 V off. The measured values were interpolated or scaled from other doses, and the other elements and quantities are unchecked at this one. Measured with Al alone, in other stacks: +40 mV for each 10¹⁴/cm² (Suarez-Segovia et al., IEEE Electron Device Letters), and +0.12 V for 0.56 nm of its oxide (Zheng et al., IEEE Transactions on Electron Devices, 2022). No measured shift was compared for Be.", "limits": "There is no silicon channel, gate metal or fixed charge, and the layer was put at the interface by hand. The potentials have no explicit long-range electrostatics. PET-MAD's energies favour large dipoles more than r²SCAN's do, so it probably exaggerates differences between layers. The slab's free faces can set its gap. The melt's height is fixed by an assumed volume for each oxide, which the added thickness mostly repeats.", "note": "This is one small glass. Its step scatters from glass to glass by 0.6 to 1.2 V, depending on the layer, so only the mean of many is a prediction. A state's shares are as the DFT code divides it among the atoms, and another division would give other shares.", "zero_of_the_shifts": "The blank only adds HfO₂ to HfO₂, which should shift nothing, yet its vacuum step lies 0.21 ± 0.05 V from that of the stack with no layer, for an unknown cause. So the zero of these shifts is unsure by about that much, and those from the blank were mostly more negative than the measured ones.", "threshold_shift_of_all_cells_V": {"mean": 0.135, "standard_error": 0.071, "cells": 126, "mean_from_the_stack_with_no_layer": 0.341}, "r2SCAN": {"vacuum_step_hafnia_less_silica_eV": -2.009, "slab_gap_eV": 3.931, "highest_filled_state_shares": {"Si": 0.03, "O": 0.95, "Hf": 0.0, "Be": 0.01, "Al": 0.0}, "lowest_empty_state_shares": {"Si": 0.0, "O": 0.38, "Hf": 0.61, "Be": 0.0, "Al": 0.0}, "threshold_shift_V": 1.321, "largest_force_left_eV_per_angstrom": 0.051, "dopants": {"Al": {"effective_coordination_number": 4.29, "oxygen_bond_angstrom": 1.799, "share_of_its_oxygens_on_Si": 0.0, "share_of_its_oxygens_on_Hf": 1.0}, "Be": {"effective_coordination_number": 3.41, "oxygen_bond_angstrom": 1.609, "share_of_its_oxygens_on_Si": 0.57, "share_of_its_oxygens_on_Hf": 0.57}}, "Si_O_Si_bridges": 42, "oxygens_on_one_Si": 12, "O_O_bonds": 0}, "structure_from_the_learned_potentials": {"cell_angstrom": [10.5, 10.5, 27.0], "elements": "Si O O O O O O O O O Si O Si O O Si Si Si O O O O Si O O O O O Si O O Si O O O Si Si O O O O O O O O Si O Si O O Si Si Si O Si Si Si Si O O Si O O Si O O O Si O O Si O O O Hf Hf Hf O O Hf Hf O O O O Hf O O O Hf O O Hf O O O Hf O O Hf Hf Hf O Hf O O O O Hf O Hf O O O Hf Hf O O O O Hf O Hf O Hf O O O O Hf O O O O O O O Hf O O O O Hf Hf Be O O Al O O O Al Be", "tags": "101111111000101100001001001001001111110001001000101111111000110011000111211211111111222211121212121221211221222221112122212122121222112111211222111111111", "positions_angstrom": [[5.865, 3.726, 11.401], [1.604, 3.578, 8.466], [9.924, 4.232, 10.044], [1.644, 2.666, 10.816], [7.027, 8.106, 11.479], [7.944, 9.559, 9.473], [8.926, 1.411, 9.793], [5.842, 4.863, 10.25], [5.392, 9.769, 10.477], [5.848, 6.997, 8.829], [1.526, 3.075, 6.933], [8.261, 9.441, 5.202], [8.283, 1.58, 11.296], [1.726, 1.472, 6.868], [8.436, 6.571, 9.504], [0.385, 8.78, 11.802], [8.939, 3.014, 5.848], [4.393, 4.19, 6.875], [9.164, 0.213, 7.325], [5.529, 4.785, 5.817], [3.65, 1.193, 9.908], [5.599, 0.946, 6.031], [9.341, 0.075, 5.708], [9.758, 0.315, 14.898], [7.541, 5.536, 7.386], [2.897, 3.779, 6.27], [6.894, 0.947, 15.955], [0.413, 10.182, 5.446], [8.28, 0.438, 8.646], [1.556, 7.613, 11.791], [4.138, 5.215, 8.108], [7.196, 8.347, 5.834], [1.723, 5.147, 10.712], [3.996, 7.46, 13.792], [0.328, 9.329, 10.252], [10.426, 0.882, 13.491], [1.491, 8.868, 9.188], [6.053, 4.277, 12.922], [1.435, 9.415, 7.686], [3.192, 10.084, 5.797], [8.231, 4.339, 5.145], [9.438, 1.68, 12.463], [5.116, 2.912, 7.571], [6.744, 0.899, 8.36], [7.478, 0.228, 11.722], [7.1, 5.345, 5.827], [7.702, 2.66, 6.872], [7.386, 6.855, 8.33], [2.889, 9.268, 9.897], [7.171, 6.848, 5.147], [0.98, 3.907, 9.961], [4.86, 5.877, 9.423], [3.129, 2.09, 11.137], [7.169, 2.763, 11.215], [4.149, 10.205, 9.581], [8.143, 7.228, 12.251], [6.955, 9.534, 10.754], [1.708, 10.411, 6.429], [7.702, 8.119, 7.364], [9.097, 1.572, 5.056], [5.409, 0.802, 15.354], [4.365, 3.14, 11.343], [4.488, 10.1, 8.026], [6.295, 1.896, 7.169], [1.52, 7.251, 9.189], [0.896, 2.017, 14.247], [5.653, 8.899, 5.852], [4.717, 10.113, 6.417], [10.487, 3.394, 6.359], [3.797, 6.591, 10.423], [2.174, 6.658, 10.569], [8.479, 5.707, 11.919], [4.81, 5.934, 21.943], [6.571, 6.002, 18.289], [5.563, 8.128, 14.625], [6.248, 9.437, 20.417], [0.408, 2.327, 16.335], [5.472, 10.027, 14.344], [9.13, 5.962, 18.004], [7.562, 0.794, 17.776], [2.821, 7.517, 17.809], [1.264, 0.414, 16.75], [3.961, 2.496, 18.267], [3.97, 5.735, 17.837], [2.368, 5.936, 21.892], [0.998, 2.436, 20.411], [10.06, 9.436, 21.943], [5.134, 0.687, 20.125], [2.161, 6.417, 15.841], [2.841, 4.02, 17.908], [9.509, 7.62, 15.991], [10.382, 7.686, 20.129], [10.304, 9.466, 16.314], [5.135, 7.685, 20.13], [1.407, 5.822, 18.304], [10.384, 4.187, 20.127], [6.811, 5.198, 14.391], [2.368, 2.436, 21.885], [0.638, 10.083, 12.784], [8.914, 4.184, 21.52], [6.251, 2.436, 20.422], [2.949, 2.721, 14.111], [10.06, 5.935, 21.943], [7.985, 7.608, 17.764], [6.34, 9.472, 18.213], [5.134, 4.185, 20.129], [2.41, 0.684, 19.93], [10.23, 4.257, 16.35], [0.999, 5.937, 20.417], [2.368, 9.44, 21.89], [3.662, 4.183, 21.517], [7.619, 2.438, 21.899], [7.662, 4.181, 19.936], [8.917, 9.607, 17.68], [0.261, 6.156, 16.661], [8.221, 4.008, 17.761], [7.662, 0.691, 19.936], [9.143, 2.124, 17.433], [7.661, 7.686, 19.935], [4.809, 9.435, 21.941], [3.662, 0.684, 21.515], [4.48, 0.262, 16.622], [6.248, 5.934, 20.419], [5.072, 5.666, 15.312], [3.663, 7.684, 21.518], [7.618, 9.439, 21.89], [1.046, 8.292, 17.416], [2.412, 4.187, 19.931], [3.478, 9.412, 18.353], [8.913, 7.685, 21.519], [10.062, 2.434, 21.94], [10.382, 0.685, 20.125], [7.484, 4.301, 15.98], [2.34, 3.116, 16.112], [4.809, 2.433, 21.944], [6.769, 2.561, 18.319], [2.982, 1.435, 12.597], [2.926, 0.847, 17.896], [7.619, 5.937, 21.892], [1.288, 2.507, 18.282], [2.933, 4.588, 13.712], [2.411, 7.685, 19.935], [0.999, 9.436, 20.415], [8.914, 0.685, 21.52], [8.972, 5.416, 10.39], [7.242, 7.091, 13.703], [9.491, 8.147, 12.369], [5.419, 6.347, 16.988], [6.822, 7.315, 16.189], [4.546, 7.999, 16.621], [4.732, 2.133, 14.789], [3.338, 6.033, 14.543], [4.86, 9.406, 17.492]]}, "structure_after_r2SCAN": {"cell_angstrom": [10.5, 10.5, 27.0], "elements": "Si O O O O O O O O O Si O Si O O Si Si Si O O O O Si O O O O O Si O O Si O O O Si Si O O O O O O O O Si O Si O O Si Si Si O Si Si Si Si O O Si O O Si O O O Si O O Si O O O Hf Hf Hf O O Hf Hf O O O O Hf O O O Hf O O Hf O O O Hf O O Hf Hf Hf O Hf O O O O Hf O Hf O O O Hf Hf O O O O Hf O Hf O Hf O O O O Hf O O O O O O O Hf O O O O Hf Hf Be O O Al O O O Al Be", "tags": "101111111000101100001001001001001111110001001000101111111000110011000111211211111111222211121212121221211221222221112122212122121222112111211222111111111", "positions_angstrom": [[5.828, 3.627, 11.288], [1.604, 3.578, 8.466], [9.874, 4.168, 10.011], [1.579, 2.643, 10.813], [6.941, 8.074, 11.359], [7.923, 9.553, 9.451], [8.97, 1.376, 9.786], [5.85, 4.806, 10.181], [5.385, 9.923, 10.497], [5.848, 6.997, 8.829], [1.526, 3.075, 6.933], [8.261, 9.441, 5.202], [8.298, 1.539, 11.27], [1.726, 1.472, 6.868], [8.395, 6.548, 9.563], [0.389, 8.756, 11.706], [8.939, 3.014, 5.848], [4.393, 4.19, 6.875], [9.164, 0.213, 7.325], [5.529, 4.785, 5.817], [3.492, 1.171, 9.732], [5.599, 0.946, 6.031], [9.341, 0.075, 5.708], [9.972, 0.472, 14.897], [7.541, 5.536, 7.386], [2.897, 3.779, 6.27], [7.172, 0.94, 15.656], [0.413, 10.182, 5.446], [8.28, 0.438, 8.646], [1.561, 7.6, 11.753], [4.138, 5.215, 8.108], [7.196, 8.347, 5.834], [1.644, 5.136, 10.704], [4.177, 7.44, 13.537], [0.371, 9.346, 10.187], [10.508, 0.934, 13.396], [1.537, 8.836, 9.159], [6.024, 4.151, 12.802], [1.435, 9.415, 7.686], [3.192, 10.084, 5.797], [8.231, 4.339, 5.145], [9.441, 1.718, 12.438], [5.116, 2.912, 7.571], [6.744, 0.899, 8.36], [7.557, 0.164, 11.728], [7.1, 5.345, 5.827], [7.702, 2.66, 6.872], [7.386, 6.855, 8.33], [2.941, 9.182, 9.889], [7.171, 6.848, 5.147], [0.943, 3.882, 9.944], [4.866, 5.859, 9.408], [3.064, 2.018, 11.017], [7.134, 2.664, 11.106], [4.126, 10.208, 9.56], [8.123, 7.192, 12.025], [6.928, 9.551, 10.725], [1.708, 10.411, 6.429], [7.702, 8.119, 7.364], [9.097, 1.572, 5.056], [5.685, 0.729, 15.067], [4.321, 3.056, 11.222], [4.488, 10.1, 8.026], [6.295, 1.896, 7.169], [1.537, 7.219, 9.159], [1.064, 2.058, 13.997], [5.653, 8.899, 5.852], [4.717, 10.113, 6.417], [10.487, 3.394, 6.359], [3.791, 6.51, 10.43], [2.172, 6.621, 10.547], [8.374, 5.586, 11.914], [5.166, 5.828, 21.651], [6.917, 5.85, 17.986], [5.741, 8.074, 14.407], [6.604, 9.331, 20.124], [0.653, 2.215, 16.108], [5.762, 9.971, 14.052], [9.446, 5.925, 17.719], [7.875, 0.744, 17.465], [3.13, 7.424, 17.526], [1.628, 0.326, 16.44], [4.296, 2.41, 17.947], [4.304, 5.639, 17.53], [2.724, 5.83, 21.6], [1.354, 2.33, 20.119], [10.416, 9.33, 21.651], [5.49, 0.581, 19.833], [2.456, 6.386, 15.601], [3.172, 3.93, 17.612], [9.876, 7.563, 15.661], [10.739, 7.58, 19.836], [10.653, 9.377, 16.061], [5.491, 7.579, 19.838], [1.736, 5.713, 18.017], [10.74, 4.081, 19.835], [7.125, 5.126, 13.996], [2.724, 2.33, 21.592], [0.558, 10.023, 12.75], [9.27, 4.078, 21.228], [6.607, 2.33, 20.129], [3.163, 2.684, 13.871], [10.416, 5.829, 21.651], [8.3, 7.584, 17.48], [6.672, 9.371, 17.933], [5.49, 4.078, 19.837], [2.766, 0.577, 19.637], [10.484, 4.168, 16.13], [1.355, 5.831, 20.125], [2.724, 9.333, 21.598], [4.018, 4.077, 21.225], [7.975, 2.332, 21.607], [8.018, 4.075, 19.644], [9.249, 9.54, 17.396], [0.552, 6.056, 16.394], [8.491, 3.994, 17.448], [8.018, 0.585, 19.644], [9.43, 2.082, 17.23], [8.017, 7.579, 19.643], [5.165, 9.329, 21.648], [4.018, 0.578, 21.223], [4.815, 0.152, 16.356], [6.604, 5.828, 20.127], [5.389, 5.677, 14.998], [4.019, 7.578, 21.226], [7.975, 9.333, 21.598], [1.33, 8.234, 17.245], [2.768, 4.081, 19.638], [3.806, 9.318, 18.092], [9.269, 7.579, 21.227], [10.418, 2.328, 21.648], [10.739, 0.579, 19.833], [7.767, 4.301, 15.646], [2.594, 3.049, 15.837], [5.165, 2.327, 21.651], [7.065, 2.48, 18.029], [3.02, 1.277, 12.433], [3.264, 0.753, 17.605], [7.975, 5.831, 21.6], [1.626, 2.389, 18.01], [3.15, 4.555, 13.48], [2.767, 7.579, 19.642], [1.355, 9.33, 20.123], [9.27, 0.579, 21.227], [8.91, 5.303, 10.349], [7.384, 7.11, 13.533], [9.486, 8.053, 12.108], [5.765, 6.252, 16.69], [7.121, 7.317, 15.971], [4.838, 7.918, 16.371], [4.927, 2.025, 14.52], [3.625, 5.982, 14.295], [5.178, 9.31, 17.235]]}, "run_times": ["melt and quench of 2 cells with the learned potential PET-MAD, 64 runs (153 atoms): 2,022 to 5,559 s each on 4 vCPUs (AMD EPYC, Intel Xeon).", "r²SCAN relaxation, 128 runs (153 atoms): 87 to 717 s each on 16 vCPUs (AMD EPYC, Intel Xeon).", "HSE06 single point, 4 runs (153 atoms): 352 to 826 s each on 16 vCPUs (AMD EPYC, Intel Xeon)."]}